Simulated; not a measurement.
{"formula": "NbNiIr", "space_group": "P6_3/mmc", "property": "plasma frequency and Fermi velocity", "method": {"name": "r²SCAN", "program": "The DFT code and BoltzTraP2 26.3.1", "known_error": "In our tests on 28 metals, its plasma frequencies missed the measured ones by 13% in the median and were mostly too high, most of all in the magnets Fe and FeSn, at 1.7 and 2.6 times the measured."}, "notes": ["BoltzTraP2 interpolated the bands from 210 irreducible k-points. The sums over the Fermi surface are at 300 K, without spin–orbit coupling. The plasma frequency is Drude's, unscreened. All electrons are taken to have one mean free path λ, which isn't calculated. Correlations that make electrons heavier are left out."], "structure": {"cell": {"a": 4.249, "c": 5.372}, "sites": [["Nb", "2c", "1/3", "2/3", 0.25], ["Ni", "2d", "1/3", "2/3", 0.75], ["Ir", "2a", 0, 0, 0]], "relaxed_in": "r²SCAN", "starting_structure": "a calculated one from the Alexandria database"}, "values": {"plasma_frequency_eV": 2.71, "rms_fermi_velocity_1e5_m_per_s": 4.45, "resistivity_times_mean_free_path_1e-16_ohm_m2": 32.5, "lowest_plasma_frequency_eV": 2.45, "highest_plasma_frequency_eV": 3.17, "resistivity_times_mean_free_path_along_best_axis_1e-16_ohm_m2": 22.8, "resistivity_times_mean_free_path_along_worst_axis_1e-16_ohm_m2": 41.2}, "ground_state": {"method": "r²SCAN", "program": "dft", "energy_above_hull_meV_per_atom": 39, "magnetic_order": "none"}, "notes_on_the_results": {"notes": ["The plasma frequency is 2.45 eV in the ab plane and 3.17 along c, with a root mean square of 2.71. On their own k-mesh, these sums have 0.20 states per eV and atom at the Fermi level.", "The resistivity times λ is 41.2 × 10⁻¹⁶ Ω m² in the ab plane and 22.8 along c, with a harmonic mean of 32.5."]}, "run_times": {"this_property": ["r²SCAN single point with band energies, 3 runs (6 atoms, 648 k-points): from 10 s (bands at 80 k-points) to 15 s (bands at 320 k-points) on 4 vCPUs (AMD EPYC), summing to 37 s.", "BoltzTraP2, band interpolation and Boltzmann transport, 2 runs (6 atoms, 6 bands): 7 s (80 irreducible k-points) and 9 s (210 irreducible k-points) on 4 vCPUs (AMD EPYC).", "Together these used 3.5 vCPU-minutes."]}}